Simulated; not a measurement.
{"formula": "Mg4Pd7Si6", "space_group": "Im-3m", "property": "relaxed structure and formation energy", "method": {"name": "r²SCAN", "program": "dft", "known_error": "On alloys and other crystals with few anions or none in our tests, it missed measured formation enthalpies by 0.05 eV per atom and volumes by 1.5% on average. Its competing phases and elements may have used any of our builds. Put on one zero, their energies agreed within 0.13 meV per atom in nine of ten, but about one magnetic run in fifty ended in another state."}, "notes": ["A learned potential took the relaxation's first steps, and DFT finished it. No distortion of lower symmetry was looked for, except any that an order of spins or orbitals brings, so the crystal may be unstable against one.", "The hull is built from a list of measured and predicted phases of these elements, in the same method. Most of those were relaxed by a learned potential and then loosely by DFT, which in a few left the potential's cell as it was.", "In our tests the cohesive energies of 22 transition metals missed by 0.4 eV per atom on average, and a compound carries its elements' errors in proportion.", "The states at the Fermi level are averaged over about 0.1 eV.", "A label such as Pd1 counts that element's sites, in the structure's order.", "The formation energy is relative to hcp Mg, fcc Pd (ferromagnetic in r²SCAN, unlike the real metal; the moments lower that metal by about 10 meV per Pd atom) and diamond Si.", "Our list of phases has no other structure of this formula, so none was compared."], "values": {"formation_energy_eV_per_atom": -0.599, "energy_above_hull_meV_per_atom": 0, "cohesive_energy_eV_per_atom": 4.34, "band_gap_eV": 0.0, "states_at_fermi_level_per_eV_per_atom": 0.2, "unenhanced_sommerfeld_coefficient_mJ_per_K2_per_mol_of_atoms": 0.47, "density_g_per_cm3": 6.44, "volume_Å3_per_atom": 15.34, "magnetic_order": "none", "dimensions_of_bonding": 3, "is_polar": false, "nearest_neighbours_Å": {"Pd–Si": 2.48, "Mg–Pd": 2.85}, "neighbours": {"Mg": "6 Pd at 2.85 Å and 6 Si at 2.90 Å [distorted cuboctahedron]", "Pd1": "6 Si at 2.57 Å [octahedron]", "Pd2": "4 Si at 2.48 Å, 4 Pd at 2.85 Å and 4 Mg at 2.85 Å", "Si": "5 Pd (4 at 2.48 and 1 at 2.57 Å), 4 Mg at 2.90 Å and 1 Si at 2.91 Å"}, "lowest_mixture_of_other_formulas": [{"formula": "MgPd2Si", "space_group": "Cmcm", "share_of_atoms": 0.465, "formation_energy_eV_per_atom": -0.687, "structure_is_from": "OQMD"}, {"formula": "Mg5Pd10Si16", "space_group": "F-43m", "share_of_atoms": 0.373, "formation_energy_eV_per_atom": -0.449, "structure_is_from": "the Materials Project"}, {"formula": "Mg4Pd4Si3", "space_group": "C2/c", "share_of_atoms": 0.162, "formation_energy_eV_per_atom": -0.617, "structure_is_by_analogy": true}], "energy_above_that_mixture_meV_per_atom": -12}, "structure": {"cell": {"a": 8.049}, "sites": [["Mg", "8c", 0.25, 0.25, 0.25], ["Pd", "2a", 0, 0, 0], ["Pd", "12d", 0.25, 0, 0.5], ["Si", "12e", 0.3193, 0, 0]], "relaxed_in": "r²SCAN", "before_relaxation": {"source": "a guess, made by putting other elements into another crystal's structure, and relaxing or resizing it with learned potentials", "space_group": "Im-3m", "cell": {"a": 8.051}, "sites": [["Mg", "8c", 0.25, 0.25, 0.25], ["Pd", "2a", 0, 0, 0], ["Pd", "12d", 0.25, 0, 0.5], ["Si", "12e", 0.3201, 0, 0]]}}, "notes_on_the_results": {"notes": ["The relaxed crystal is itself among the listed phases, one built by analogy with a form of Mg₄Pd₇Ge₆.", "No lower state came from starting with parallel spins.", "It has no gap, as the valence and conduction bands overlap, by at least 0.55 eV."]}, "run_times": {"relaxation_and_ground_state": ["The learned potential PET-MAD, first guess at the structure, which DFT may not use (17 atoms): 11 s on 4 vCPUs (AMD EPYC).", "r²SCAN single point, 5 runs (17 atoms): from 8 s (5×5×5 k-mesh, light settings) to 14 s (5×5×5 k-mesh, spin-polarised, light settings) on 4 vCPUs (AMD EPYC), summing to 62 s.", "r²SCAN relaxation (17 atoms, 6×6×6 k-mesh, 4 steps): 7 s on 16 vCPUs (AMD EPYC).", "r²SCAN single point with band energies, 2 runs (17 atoms, 6×6×6 k-mesh): 9 s (bands at 50 k-points) and 15 s (bands at 133 k-points) on 16 vCPUs (AMD EPYC).", "r²SCAN single point with band energies, 2 runs (17 atoms, 6×6×6 k-mesh): 17 s (bands at 23 k-points) and 17 s (bands at 21 k-points) on 4 vCPUs (AMD EPYC).", "Together these used 15 vCPU-minutes."]}}